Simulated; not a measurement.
{"formula": "SiSe2", "space_group": "Ibam", "property": "formation and cohesive energy", "units": {"formation energy": "eV per atom", "cohesive energy": "eV per atom"}, "notes": ["The measured volume is a single paper's, mostly at room temperature, and other papers' can differ from it by 1 or 2%.", "These energies are for 0 K, without zero-point motion, and without spin–orbit coupling unless their method names it.", "The starting structure is a measured one from the Crystallography Open Database, with 6 atoms in the primitive cell.", "A method without structure_from relaxed the crystal itself. Its time sums all of its runs on this crystal, with any search of magnetic orders. A method with structure_from starts from that ground state, whose runs its time leaves out, and so does one with relaxed_again_from, which then relaxes the crystal by its own method. Runs on elements and free atoms, which many crystals share, are mostly left out too. Machines differ, so like runs' times can differ severalfold. K-points are counted before symmetry."], "caution": "Some of these results are doubtful; see the notes after them.", "calculated": {"the local density approximation": [{"method": "LDA", "program": "our DFT code", "notes": ["Its PAW files were made for PBE, and in tests two programs' LDA formation energies typically differed by 0.01 eV per atom, and by 0.02 in oxides."], "values": {"formation energy": -0.375}, "volume_above_measured_percent": -8.2, "vCPU_hours": 0.066, "longest_run": "Our DFT code, LDA relaxation (6 atoms, 245 k-points, 6 steps): 18 s on 4 vCPUs (Intel Xeon)"}], "GGAs": [{"method": "AM05", "program": "VASP 6.6.1", "caution": "Some of these results are doubtful; see the notes after them.", "values": {"formation energy": -0.483}, "volume_above_measured_percent": 295.0}, {"method": "BLYP", "program": "our DFT code", "caution": "Some of these results are doubtful; see the notes after them.", "values": {"formation energy": -0.469}, "volume_above_measured_percent": 273.0, "vCPU_hours": 0.13, "longest_run": "Our DFT code, BLYP relaxation (6 atoms, 48 k-points, 30 steps): 69 s on 4 vCPUs (AMD EPYC)"}, {"method": "PBE", "program": "VASP 6.6.1", "caution": "Some of these results are doubtful; see the notes after them.", "values": {"formation energy": -0.456}, "volume_above_measured_percent": 30.7}, {"method": "PBE", "program": "our DFT code", "caution": "Some of these results are doubtful; see the notes after them.", "values": {"formation energy": -0.459}, "volume_above_measured_percent": 30.4, "vCPU_hours": 0.06, "longest_run": "Our DFT code, PBE relaxation (6 atoms, 48 k-points, 10 steps): 14 s on 4 vCPUs (AMD EPYC)"}, {"method": "PBEsol", "program": "our DFT code", "values": {"formation energy": -0.407}, "volume_above_measured_percent": 1.1, "vCPU_hours": 0.054, "longest_run": "Our DFT code, PBEsol relaxation (6 atoms, 240 k-points, 6 steps): 16 s on 4 vCPUs (Intel Xeon)"}, {"method": "PBEsol", "program": "VASP 6.6.1", "values": {"formation energy": -0.404}, "volume_above_measured_percent": 1.2}, {"method": "revPBE", "program": "our DFT code", "caution": "Some of these results are doubtful; see the notes after them.", "values": {"formation energy": -0.492}, "volume_above_measured_percent": 103.4, "vCPU_hours": 0.078, "longest_run": "Our DFT code, revPBE relaxation (6 atoms, 48 k-points, 15 steps): 26 s on 4 vCPUs (Intel Xeon)"}, {"method": "RPBE", "program": "our DFT code", "caution": "Some of these results are doubtful; see the notes after them.", "values": {"formation energy": -0.491}, "volume_above_measured_percent": 69.7, "vCPU_hours": 0.062, "longest_run": "Our DFT code, RPBE relaxation (6 atoms, 48 k-points, 11 steps): 18 s on 4 vCPUs (Intel Xeon)"}], "GGAs with dispersion forces": [{"method": "BEEF-vdW", "program": "VASP 6.6.1", "values": {"formation energy": -0.442}, "volume_above_measured_percent": 17.0}, {"method": "optB86b-vdW", "program": "VASP 6.6.1", "values": {"formation energy": -0.377}, "volume_above_measured_percent": -2.0}, {"method": "optB88-vdW", "program": "VASP 6.6.1", "values": {"formation energy": -0.371}, "volume_above_measured_percent": 0.1}, {"method": "PBE+D3", "program": "our DFT code", "values": {"formation energy": -0.386}, "volume_above_measured_percent": -4.4, "vCPU_hours": 0.062, "longest_run": "Our DFT code, PBE+D3 relaxation (6 atoms, 245 k-points, 7 steps): 19 s on 4 vCPUs (Intel Xeon)"}, {"method": "rev-vdW-DF2", "program": "VASP 6.6.1", "values": {"formation energy": -0.373}, "volume_above_measured_percent": -1.8}, {"method": "revPBE+D3", "program": "our DFT code", "values": {"formation energy": -0.365}, "volume_above_measured_percent": -10.0, "vCPU_hours": 0.068, "longest_run": "Our DFT code, revPBE+D3 relaxation (6 atoms, 245 k-points, 7 steps): 20 s on 4 vCPUs (Intel Xeon)"}, {"method": "rVV10", "program": "VASP 6.6.1", "values": {"formation energy": -0.336}, "volume_above_measured_percent": -0.2}, {"method": "vdW-DF-cx", "program": "VASP 6.6.1", "values": {"formation energy": -0.375}, "volume_above_measured_percent": -3.6}, {"method": "vdW-DF2", "program": "VASP 6.6.1", "values": {"formation energy": -0.337}, "volume_above_measured_percent": 10.8}, {"method": "vdW-DF3-opt2", "program": "VASP 6.6.1", "values": {"formation energy": -0.364}, "volume_above_measured_percent": -3.6}], "meta-GGAs": [{"method": "LAK", "program": "VASP 6.6.1", "values": {"formation energy": -0.47}, "volume_above_measured_percent": 6.2}, {"method": "MS2", "program": "VASP 6.6.1", "values": {"formation energy": -0.446}, "volume_above_measured_percent": 13.5}, {"method": "OFR2", "program": "VASP 6.6.1", "notes": ["In our tests this functional took one or more elements, which it isn't run on, to energies that seem too low by over 0.1 eV per atom. A compound could do the same."], "values": {"formation energy": -0.421}, "volume_above_measured_percent": 0.5}, {"method": "revTPSS", "program": "VASP 6.6.1", "notes": ["In our tests this functional took one or more elements, which it isn't run on, to energies that seem too low by over 0.1 eV per atom. A compound could do the same."], "caution": "Some of these results are doubtful; see the notes after them.", "values": {"formation energy": -0.498}, "volume_above_measured_percent": 61.9}, {"method": "r²SCAN", "program": "our DFT code", "values": {"formation energy": -0.517, "cohesive energy": 3.76}, "volume_above_measured_percent": 8.1, "vCPU_hours": 0.054, "longest_run": "Our DFT code, r²SCAN relaxation (6 atoms, 48 k-points, 7 steps): 11 s on 4 vCPUs (Intel Xeon)"}, {"method": "r²SCAN", "program": "VASP 6.6.1", "values": {"formation energy": -0.515, "cohesive energy": 3.76}, "volume_above_measured_percent": 8.1}, {"method": "r²SCAN", "program": "ABINIT 10.8.3", "values": {"formation energy": -0.52}, "volume_above_measured_percent": 8.0}, {"method": "r²SCAN+D3", "program": "our DFT code", "values": {"formation energy": -0.494}, "volume_above_measured_percent": -0.9, "vCPU_hours": 0.057, "longest_run": "Our DFT code, r²SCAN+D3 relaxation (6 atoms, 245 k-points, 6 steps): 18 s on 4 vCPUs (Intel Xeon)"}, {"method": "r²SCAN+D4", "program": "our DFT code", "values": {"formation energy": -0.499}, "volume_above_measured_percent": 0.6, "vCPU_hours": 0.07, "longest_run": "Our DFT code, r²SCAN+D4 relaxation (6 atoms, 245 k-points, 6 steps): 26 s on 4 vCPUs (Intel Xeon Platinum 8259CL)"}, {"method": "r²SCAN+rVV10", "program": "our DFT code", "values": {"formation energy": -0.489, "cohesive energy": 3.9}, "volume_above_measured_percent": -1.0, "vCPU_hours": 0.048, "longest_run": "Our DFT code, r²SCAN+rVV10 relaxation (6 atoms, 245 k-points, 6 steps): 12 s on 4 vCPUs (Intel Xeon 6975P-C)"}, {"method": "r²SCAN-L", "program": "VASP 6.6.1", "notes": ["In our tests this functional took one or more elements, which it isn't run on, to energies that seem too low by over 0.1 eV per atom. A compound could do the same."], "values": {"formation energy": -0.459}, "volume_above_measured_percent": 6.7}, {"method": "SCAN", "program": "VASP 6.6.1", "values": {"formation energy": -0.488}, "volume_above_measured_percent": 5.5}], "hybrid functionals": [{"method": "B3LYP", "program": "our DFT code", "caution": "Some of these results are doubtful; see the notes after them.", "values": {"formation energy": -0.534}, "volume_above_measured_percent": 213.6, "vCPU_hours": 1.5, "longest_run": "Our DFT code, B3LYP relaxation (6 atoms, 32 k-points, 21 steps): 3.6 min on 16 vCPUs (Intel Xeon)"}, {"method": "HSE06", "program": "our DFT code", "caution": "Some of these results are doubtful; see the notes after them.", "values": {"formation energy": -0.539}, "volume_above_measured_percent": 25.7, "vCPU_hours": 0.4, "longest_run": "Our DFT code, HSE06 relaxation (6 atoms, 32 k-points, 10 steps): 44 s on 16 vCPUs (Intel Xeon)"}, {"method": "HSE06", "program": "VASP 6.6.1", "caution": "Some of these results are doubtful; see the notes after them.", "values": {"formation energy": -0.538}, "volume_above_measured_percent": 30.9}, {"method": "HSE06+D3", "program": "our DFT code", "values": {"formation energy": -0.478}, "volume_above_measured_percent": -7.1, "vCPU_hours": 0.23, "longest_run": "Our DFT code, HSE06+D3 relaxation (6 atoms, 32 k-points, 8 steps): 29 s on 16 vCPUs (Intel Xeon)"}, {"method": "HSEsol", "program": "our DFT code", "values": {"formation energy": -0.515}, "volume_above_measured_percent": 4.5, "vCPU_hours": 1.1, "longest_run": "Our DFT code, HSEsol relaxation (6 atoms, 32 k-points, 9 steps): 3.6 min on 16 vCPUs (AMD EPYC)"}, {"method": "PBE0", "program": "our DFT code", "caution": "Some of these results are doubtful; see the notes after them.", "values": {"formation energy": -0.542}, "volume_above_measured_percent": 26.3, "vCPU_hours": 0.35, "longest_run": "Our DFT code, PBE0 relaxation (6 atoms, 32 k-points, 10 steps): 30 s on 16 vCPUs (AMD EPYC)"}, {"method": "r²SCAN0", "program": "our DFT code", "values": {"formation energy": -0.579}, "volume_above_measured_percent": 8.3, "vCPU_hours": 0.38, "longest_run": "Our DFT code, r²SCAN0 relaxation (6 atoms, 32 k-points, 7 steps): 48 s on 16 vCPUs (Intel Xeon)"}, {"method": "r²SCANh", "program": "our DFT code", "values": {"formation energy": -0.544}, "volume_above_measured_percent": 8.2, "vCPU_hours": 0.17, "longest_run": "Our DFT code, r²SCANh relaxation (6 atoms, 32 k-points, 6 steps): 16 s on 16 vCPUs (AMD EPYC)"}]}, "notes_on_the_results": {"notes_on_several_methods": [{"methods": ["AM05", "BLYP", "revPBE", "RPBE", "revTPSS", "B3LYP"], "note": "Its relaxation moved far from the starting structure, so its bonding may differ from the real crystal's."}, {"methods": ["AM05", "BLYP", "PBE", "revPBE", "RPBE", "revTPSS", "B3LYP", "HSE06", "PBE0"], "note": "Its layers, chains or molecules are all but unbound in this functional, so its volume probably depends on where the relaxation stopped."}]}}